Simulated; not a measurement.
{"property": "adsorption energy", "adsorbate": "ZrCl4", "adsorbate_name": "zirconium tetrachloride", "adsorbate_formula": "Cl4Zr", "surface": "bare Cu(100)", "series": ["Adsorption of compounds of Zr on bare Cu(100), changing the ligands", "Adsorption of the compounds MCl4 on bare Cu(100), changing the central atom M", "Adsorption of ZrCl4 on bare Cu, changing the face"], "definition": "The energy of the slab with one adsorbate, less those of the relaxed clean slab and the free adsorbate, so that a negative one means binding. It has no zero-point, thermal or spin–orbit term.", "method": "Plane-wave PAW DFT, with a dipole correction and Gaussian smearing of 0.2 eV, extrapolated to none. r²SCAN+rVV10 relaxed the slabs at a cutoff of 570 eV with a shifted 2×2 mesh, and their energies are single points with a shifted 4×4 mesh. rev-vdW-DF2 and vdW-DF2 each relaxed the lowest structure and its references again, with no search of its own (so a looser form may be lower in it) and with the slab scaled to its own lattice, at 510 eV (570 for vdW-DF2). The free adsorbate is in a box, at Γ with 0.01 eV of smearing. The DFT code's cutoffs are the middle of a smooth edge, and its single points have its search for lower electronic states. The slab's runs have no spin.", "slab": "The slab was cut from the bulk crystal, with 4 atomic layers. The lowest 2 are held at the bulk's places. Its cell has 64 Cu, and one adsorbate on one side, which is 0.99 per nm².", "search": "The learned potential PET-MAD with D3 and another learned potential proposed poses from 208 starts and 48 further moves. DFT took a few steps in 10 trials, and went on to relax 2. The search was for the whole molecule, and didn't look for its reactions, whose products may lie much lower. Starts were put in contact, so a barrier may lie between the gas and a structure here.", "known_errors": "Against 16 measured energies of NH₃ and small organic molecules on Cu, Ag, Au and Pt, r²SCAN+rVV10 failed our check. It missed them by 0.22 eV on average (31% of their mean), always binding too strongly, and changes between like cases by 0.22 eV (42%). The other methods' errors in the energies were 11% in rev-vdW-DF2, 34% in vdW-DF2 and 55% in RPBE (4 cases). None of those adsorbates had Cl or Zr. Against the RPA on its own structures, on Cu, Ru, Mo and TiN, r²SCAN+rVV10 bound molecules more strongly by 0.42 eV on average (44%, in 38 cases), and atoms and radicals by 0.45 eV (12%, in 17). rev-vdW-DF2 did so by 21% and 13%. In 70 random cases, two searches that were at least as thorough as this one differed by over 0.05 eV in five (by up to 1.2 eV, or about 50%), and in a sixth only one of them found a minimum with the molecule whole. So a lower structure is missed in a few per cent or more. In 25 cases, 1.3 to 2 times the area moved the energy by 0.02 eV on average (1%), and 0.19 at most. On ten metallic faces two more held layers moved CO's and O's energies by 0.06 eV on average (2%), and by 0.13 at most.", "adsorption_energy_eV": {"r²SCAN+rVV10": -1.91, "rev-vdW-DF2": -1.31, "vdW-DF2": -0.5}, "agreement": "The 3 functionals agree on the sign. They span 1.41 eV, or 74% of r²SCAN+rVV10's value.", "log10_of_the_desorption_rate_per_s": {"about": "Only an estimate, which takes the binding energy for the barrier. Its prefactor of 1e16 per second is assumed, and could be off by two or three powers of ten. Each 0.1 eV of error in the energy is about another, and r²SCAN+rVV10 mostly binds too strongly, so the true rate is probably higher, and may lie outside the range. A reaction may come first.", "150 °C": {"r²SCAN+rVV10": -7, "range_over_the_functionals": [-7, 10]}, "300 °C": {"r²SCAN+rVV10": -1, "range_over_the_functionals": [-1, 12]}}, "in_r²SCAN+rVV10": {"geometry": {"about": "A bond here is a distance within 0.4 Å of the sum of two covalent radii, or 0.3 Å with H.", "binding": "Its Zr is bonded to 5 Cu of the surface; 4 of its Cl are each bonded to 1 Cu of the surface.", "bonds_to_the_surface": {"adsorbate Zr (which had bonds to 4 Cl) to surface Cu": {"ang": [2.42, 3.21, 3.21, 3.21, 3.21], "bond_index_ICOBI": [0.62, 0.13, 0.13, 0.13, 0.13]}, "adsorbate Cl (which had bonds to 1 Zr) to surface Cu": {"ang": [2.39, 2.39, 2.39, 2.4], "bond_index_ICOBI": [0.14, 0.14, 0.14, 0.14]}}, "height_of_its_lowest_Zr_over_the_outermost_Cu_ang": 2.14, "its_most_changed_bonds_free_and_adsorbed_ang": {"Zr–Cl": [[2.323, 2.485], [2.323, 2.484], [2.323, 2.484], [2.324, 2.485]]}, "largest_move_in_the_slab_but_for_H_ang": {"Cu": 0.28}, "shortest_distance_to_its_periodic_images_ang": 5.16}, "parts_of_the_energy_eV": {"straining_the_slab": 0.34, "straining_the_adsorbate": 2.53, "between_its_periodic_images_without_the_slab": 0.0, "joining_the_two_in_those_shapes": -4.78}, "rVV10's_term_within_the_whole_eV": -0.69, "bader_charges_e": {"net_on_the_adsorbate's_atoms": -0.5, "at_its_closest_bonds_before_and_after": {"adsorbate Cl (which had bonds to 1 Zr)": [-0.59, -0.64], "adsorbate Zr (which had bonds to 4 Cl)": [2.35, 2.07], "surface Cu": [-0.02, -0.41]}}, "dipole_of_the_free_adsorbate_debye": 0.01, "work_function_clean_and_covered_eV": [4.66, 4.84], "d_band_centre_of_the_clean_site_from_the_fermi_level_eV": {"Cu": -2.5}, "vibrations": {"about": "Harmonic and unscaled. The slab is fixed but for atoms bonded to the adsorbate (unless 6.5 or more times as heavy as their partner), so some modes are partly the slab's. The zero-point change is with all of it fixed. The adsorbed list has only modes with over 12% of their kinetic energy on the adsorbate, so it may lack the Cu–Zr stretching against the surface, in which mostly the slab's lighter atom moves. Modes against the surface are rough, and those under 100 cm⁻¹ aren't listed.", "free_per_cm": [425, 423, 422, 373, 105, 104, 104], "adsorbed_per_cm": [298, 297, 286, 275, 255, 180, 165, 164, 153, 137, 135, 129, 121, 121, 111, 111, 105], "change_of_zero_point_energy_on_adsorption_eV": 0.01}, "other_relaxed_structures": [{"binding": "Its Zr is bonded to 3 Cu of the surface; 3 of its Cl are each bonded to 1 Cu of the surface.", "closest_bonds": ["adsorbate Zr (which had bonds to 4 Cl) to surface Cu, 2.63 Å", "adsorbate Zr (which had bonds to 4 Cl) to surface Cu, 2.92 Å"], "energy_from_the_same_zero_eV": -1.7}], "structure": {"about": "In Å, from the slab's nearest atom, with z along the outward normal.", "cell_ang": [[10.07, 0.0, 0.0], [0.0, 10.07, 0.0], [0.0, 0.0, 26.0]], "adsorbate": ["Zr 0.00 -2.49 2.02", "Cl -2.46 -2.49 2.39", "Cl 0.00 -4.94 2.39", "Cl 0.00 -0.03 2.39", "Cl 2.46 -2.49 2.39"], "nearest_atoms_of_the_slab": ["Cu 0.00 0.00 0.00", "Cu 0.00 -4.97 0.00", "Cu 2.49 -2.49 0.00", "Cu -2.49 -2.49 0.00", "Cu 0.00 -2.49 -0.40", "Cu -2.55 0.06 -0.12", "Cu -2.55 -5.03 -0.12", "Cu 2.55 0.06 -0.12", "Cu 2.54 -5.03 -0.12", "Cu 0.00 2.55 -0.12", "Cu 5.03 -2.49 -0.12"]}}, "as_the_other_functionals_relaxed_it": {"rev-vdW-DF2": {"lattice_longer_by_percent": 1.3, "binding": "Its Zr is bonded to 1 Cu of the surface; 4 of its Cl are each bonded to 1 Cu of the surface.", "bond_from_its_Zr_to_Cu_ang": 2.45}, "vdW-DF2": {"lattice_longer_by_percent": 5.4, "binding": "Its Zr is bonded to 1 Cu of the surface; 4 of its Cl are each bonded to 1 Cu of the surface.", "bond_from_its_Zr_to_Cu_ang": 2.58}}, "orbital_levels_from_the_vacuum_eV": {"about": "An empty level within 1.2 eV of the vacuum is left out.", "r²SCAN+rVV10": {"free_adsorbate": {"highest_filled": -8.67, "lowest_empty": -3.37}}}, "runs_below": "They are those on the slab with its adsorbate, and any that ran out of memory. The references' had like inputs, and are left out with their warnings. The first steps were stopped after six on purpose, which the DFT code can call a failure.", "run_times": ["relaxations with a learned potential, and not DFT (69 atoms): 23 s on one shared H100.", "search for poses with the learned potential PET-MAD-S 1.6.0 and D3 (69 atoms): 454 s on 16 vCPUs (Intel Xeon).", "r²SCAN+rVV10 first steps from several poses in the DFT code, 3 runs (69 atoms): 331 to 576 s each on 8 vCPUs (AMD EPYC).", "r²SCAN+rVV10 forces at displaced structures, for vibrations, in the DFT code (69 atoms): 3,148 s on 8 vCPUs (AMD EPYC).", "r²SCAN+rVV10 single point, 2 runs (69 atoms): 199 to 371 s each on 16 vCPUs (AMD EPYC).", "rev-vdW-DF2 relaxation (69 atoms): 112 s on 8 vCPUs (AMD EPYC).", "rev-vdW-DF2 single point (69 atoms): 92 s on 16 vCPUs (AMD EPYC).", "vdW-DF2 relaxation (69 atoms): 197 s on 8 vCPUs (AMD EPYC).", "vdW-DF2 single point (69 atoms): 85 s on 16 vCPUs (AMD EPYC)."]}